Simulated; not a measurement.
{"formula": "YbMn2Sb2", "space_group": "P-3m1", "property": "optical response and colour of a metal", "method": {"name": "r²SCAN+rVV10", "program": "dft", "known_error": "In our tests on 21 metals, its reflectance near 633 nm missed the measured one by 4 percentage points in the median, but by 19 to 28 in copper, TiN and AuAl₂, and in an earlier test by 38 in VN."}, "notes": ["The spectrum is that of independent particles, without local fields or spin–orbit coupling. The free electrons' damping isn't calculated, but taken as 0.1 eV. The transitions between bands are smeared by 0.1 eV, and their lifetimes, which would smooth peaks and dips, are left out.", "A reflectance is a flat surface's at normal incidence, and the colour is that of its mirror reflection in daylight. They and ε are means over polarisations. The film is free-standing and has that mean ε, and the sunlight is AM1.5G. The sphere is far smaller than the wavelength, and a value for a range is a mean over photon energy.", "These are the figures of the magnetic order that is given, and can change much with that order. The plasma energy and colour can be far off if the moments are false. Correlation, which makes the electrons of a narrow f band heavier, is left out, so the real plasma energies are probably lower. r²SCAN+rVV10 misplaces the f levels of Yb, so the transitions from or to them are unreliable.", "The remaining notes are on the crystal's structure and ground state.", "r²SCAN binds trivalent Yb too weakly, by about 0.6 eV for each Yb atom beyond its usual error, and divalent YbCl₂ by 0.4, in our tests against measurement.", "r²SCAN+rVV10 can give a metal moments that are too large, or that the real one lacks, and can choose the wrong order.", "r²SCAN's large moments on Mn made several metals' volumes over 5% too large in our tests."], "caution": "Some of these results are doubtful; see the notes after them.", "values": {"unscreened_plasma_energy_of_free_electrons_eV": null, "polarisation_of_plasmon_and_onset": "none, as they are those of the mean ε", "lowest_plasmon_eV": null, "interband_onset_eV": null, "reflectance_percent": {"450 nm": 42, "550 nm": 39, "633 nm": 39, "650 nm": 38}, "permittivity_at_633_nm": {"ε1": 15, "ε2": 8.9}, "interband_ε2": {"0.5 eV": 12, "0.75 eV": 8.9, "1 eV": 5.9, "1.25 eV": 5.2, "1.5 eV": 5.8, "2 eV": 9.5, "3 eV": 14, "5 eV": 9.1}, "colour_CIELAB": {"L*": 69, "a*": 0, "b*": -3, "C*": 3}, "sunlight_absorbed_by_an_opaque_piece_percent": 62, "daylight_through_a_10_nm_film_percent": 34, "width_of_hyperbolic_range_eV": 0.0, "absorption_of_a_small_sphere_in_water_um2_per_um3": {"400 to 700 nm": 8.7, "700 to 1350 nm": 2.8}, "mean_interband_ε2_from_800_to_2500_nm": 7.3}, "structure": {"cell": {"a": 4.474, "c": 7.237}, "sites": [["Yb", "1a", 0, 0, 0], ["Mn", "2d", "1/3", "2/3", 0.3778], ["Sb", "2d", "1/3", "2/3", 0.7521]], "relaxed_in": "r²SCAN+rVV10", "starting_structure": "a measured one from the Crystallography Open Database"}, "ground_state": {"method": "r²SCAN+rVV10", "program": "dft", "energy_above_hull_meV_per_atom": 0, "magnetic_order": "antiferromagnetic"}, "notes_on_the_results": {"notes": ["In this method it is a semimetal, whose few free carriers depend on how the Fermi level is smeared. Their plasma energy comes out about 0.6 eV (0.7 across c and 0.5 along c), which is too rough to count as a value, and the plasmon gets none either.", "Up to 8 eV, the mean ε₂ of the transitions between bands has local peaks of 12 at 0.6 eV and 14 at 3.0 eV. It is already over 1 at 0.3 eV, the lowest energy that is looked at, so no onset is given.", "At 633 nm, depending on the polarisation, it reflects 37% across c and 43% along c, a contrast of 6 points.", "The absorption of a small sphere of it in water has no strong, clear peak between 0.5 and 5 eV, but rises to 50 μm² per μm³ by 5 eV. The sphere's plasmon needs ε₁ near −3.5 and a small ε₂.", "From 4.83 eV to 4.96 eV, ε₁ is negative for one polarisation and positive for another, and that is the widest of several such stretches. But to count as hyperbolic it has to be larger in size than ε₂ in both, and no such range is 0.05 eV wide. Within that stretch it comes nearest at 4.88 eV, where ε is 0.39 + 8.9i across c and −0.15 + 9.9i along c.", "The remaining notes are on the crystal's structure and ground state.", "r²SCAN puts ytterbium's filled 4f states too high, which often closes a gap. In that functional the crystal's electrons nearly fill whole bands, so the real one may well be a semiconductor.", "Spin–orbit coupling takes the ground state's density of states at the Fermi level from 0.15 to 1.45 per eV per atom. So large a change may come from a sharp peak, and is then unreliable."]}, "run_times": {"this_property": ["r²SCAN+rVV10 single point with independent-particle optics (5 atoms, 847 k-points, 51 empty bands, k·p interpolation between the k-points, spin-polarised): 17 min on 16 vCPUs (AMD EPYC)."]}}